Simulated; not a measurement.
{"series": "Reduction of M(VII) with only water's ligands, at a net charge of −1, to M(VI), with a proton for each electron", "what_changes": "the element M", "about": "These values are gathered from the members' own records, and the series may have further members that aren't given here. A pair of members is compared in the methods that have both. The methods disagree on it if two put it in opposite orders, each by more than any stated margin, and it's otherwise too close to tell if one is within that margin. Signs are counted likewise. A percentage is null where the mean size is within the margin. Agreement between methods doesn't show that they're right.", "quantities": [{"quantity": "standard potential against the hydrogen electrode, in V, with 12 outer waters", "methods_and_checks": ["Single points in def2-TZVPD and SMD water, with any CCSD(T) in a local approximation (DLPNO) and near its basis limit, on B3LYP-D4's structures and vibrations of the lowest forms that a learned potential proposed, at 25 °C. Any CCSD(T) has ωB97M-V's outer waters. All methods share their arrangements, which scatter by about 6 kJ/mol a solute, so small differences between members may be chance. Against 76 potentials that were measured, or follow from measured constants, ωB97M-V's values with 12 outer waters were 0.20 V off on average (34% of their mean size), with a mean error of +0.12. The other methods' average misses were: PBE0-D3(BJ) 0.19, r²SCAN-D4 0.31, CCSD(T) 0.08 (on 12). Between like-charged cases that differ only in the ion or the ligand, the 104 changes were off by 35% of their measured mean size, and 96% of the 83 of 0.2 V or more had the right sign. Within one oxidation state, the 46 changes were off by 14% of their measured mean size, and 100% of the 35 of 0.2 V or more had the right sign. The check of ωB97M-V, whose marks were 0.3 V, 50% and 85%, was passed."], "members": [{"member": "Mn", "note": "[MnO₄]⁻ + H⁺ + e⁻ ⇌ [MnO₃(OH)]⁻. Its record lists a doubt.", "ωB97M-V": 1.74, "PBE0-D3(BJ)": 1.54, "r²SCAN-D4": 0.89}, {"member": "Ru", "note": "[RuO₄]⁻ + H₂O + H⁺ + e⁻ ⇌ [RuO₃(OH)(H₂O)]⁻.", "ωB97M-V": 1.65, "PBE0-D3(BJ)": 1.36, "r²SCAN-D4": 1.06}], "agreement": {"margin": 0.05, "all methods": {"on_each_member's_sign": {"agree": 2, "disagree": 0}, "on_each_pair's_order": {"agree": 0, "disagree": 1}}, "PBE0-D3(BJ) against ωB97M-V": {"on_each_member's_sign": {"agree": 2, "disagree": 0}, "on_each_pair's_order": {"agree": 1, "disagree": 0}, "mean_difference": -0.245, "mean_absolute_difference_as_percent_of_the_mean_size": 14.5, "mean_absolute_difference_in_changes_between_members_as_percent_of_their_mean_size": 100.0}, "r²SCAN-D4 against ωB97M-V": {"on_each_member's_sign": {"agree": 2, "disagree": 0}, "on_each_pair's_order": {"agree": 0, "disagree": 1}, "mean_difference": -0.72, "mean_absolute_difference_as_percent_of_the_mean_size": 42.5, "mean_absolute_difference_in_changes_between_members_as_percent_of_their_mean_size": 288.9}}}, {"quantity": "standard potential against the hydrogen electrode, in V, with no outer waters", "methods_and_checks": ["Single points in def2-TZVPD and SMD water, with any CCSD(T) in a local approximation (DLPNO) and near its basis limit, on B3LYP-D4's structures and vibrations of the lowest forms that a learned potential proposed, at 25 °C. Each species' form was chosen by ωB97M-V, allowing for outer waters, and so needn't be its lowest without them, or in another method. Against 76 potentials that were measured, or follow from measured constants, ωB97M-V's values with no outer waters were 0.47 V off on average (83% of their mean size), with a mean error of +0.43. The other methods' average misses were: PBE0-D3(BJ) 0.36, r²SCAN-D4 0.27, LC-ωPBE-D3(BJ) 0.44, CCSD(T) 0.29 (on 12). Between like-charged cases that differ only in the ion or the ligand, the 104 changes were off by 29% of their measured mean size, and 99% of the 83 of 0.2 V or more had the right sign. Within one oxidation state, the 46 changes were off by 18% of their measured mean size, and 100% of the 35 of 0.2 V or more had the right sign. The check of ωB97M-V, whose marks were 0.3 V, 50% and 85%, was missed."], "members": [{"member": "Mn", "note": "[MnO₄]⁻ + H⁺ + e⁻ ⇌ [MnO₃(OH)]⁻. Its record lists a doubt.", "ωB97M-V": 1.69, "PBE0-D3(BJ)": 1.46, "r²SCAN-D4": 0.79, "LC-ωPBE-D3(BJ)": 1.63}, {"member": "Ru", "note": "[RuO₄]⁻ + H₂O + H⁺ + e⁻ ⇌ [RuO₃(OH)(H₂O)]⁻.", "ωB97M-V": 1.25, "PBE0-D3(BJ)": 0.99, "r²SCAN-D4": 0.63, "LC-ωPBE-D3(BJ)": 1.26}], "agreement": {"margin": 0.05, "all methods": {"on_each_member's_sign": {"agree": 2, "disagree": 0}, "on_each_pair's_order": {"agree": 1, "disagree": 0}}, "PBE0-D3(BJ) against ωB97M-V": {"on_each_member's_sign": {"agree": 2, "disagree": 0}, "on_each_pair's_order": {"agree": 1, "disagree": 0}, "mean_difference": -0.245, "mean_absolute_difference_as_percent_of_the_mean_size": 16.7, "mean_absolute_difference_in_changes_between_members_as_percent_of_their_mean_size": 6.8}, "r²SCAN-D4 against ωB97M-V": {"on_each_member's_sign": {"agree": 2, "disagree": 0}, "on_each_pair's_order": {"agree": 1, "disagree": 0}, "mean_difference": -0.76, "mean_absolute_difference_as_percent_of_the_mean_size": 51.7, "mean_absolute_difference_in_changes_between_members_as_percent_of_their_mean_size": 63.6}, "LC-ωPBE-D3(BJ) against ωB97M-V": {"on_each_member's_sign": {"agree": 2, "disagree": 0}, "on_each_pair's_order": {"agree": 1, "disagree": 0}, "mean_difference": -0.025, "mean_absolute_difference_as_percent_of_the_mean_size": 2.4, "mean_absolute_difference_in_changes_between_members_as_percent_of_their_mean_size": 15.9}}}]}